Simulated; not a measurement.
{"formula": "PdS", "space_group": "P4_2/m", "property": "relaxed structure and ground state", "method": {"name": "PBE", "program": "dft", "in_general": "The crystal is relaxed with density functional theory in a plane-wave PAW code, using PBE, a GGA functional, with spin. DFT starts from a learned potential's guess (PET-MAD or PET-OMat) where that lies near the starting structure, and from the starting structure too where the guess goes far. A few collinear magnetic orders are tried wherever a moment survives, and the relaxation keeps the starting symmetry unless such an order lowers it. All this is at 0 K, for perfectly ordered crystals, without zero-point energy, spin–orbit coupling, a Hubbard U or long-range dispersion forces."}, "structure": {"cell": {"a": 6.511, "c": 6.67}, "sites": [["Pd", "2c", 0, 0.5, 0], ["Pd", "2e", 0, 0, 0.25], ["Pd", "4j", 0.4693, 0.2572, 0], ["S", "8k", 0.1933, 0.3075, 0.2277]], "relaxed_in": "PBE", "starting_structure": "a measured one from the Crystallography Open Database", "before_relaxation": {"space_group": "P4_2/m", "cell": {"a": 6.429, "c": 6.611}, "sites": [["Pd", "2c", 0, 0.5, 0], ["Pd", "2e", 0, 0, 0.25], ["Pd", "4j", 0.4678, 0.2571, 0], ["S", "8k", 0.1936, 0.3075, 0.229]]}}, "values": {"volume_Å3_per_atom": 17.67, "density_g_per_cm3": 6.51, "formation_energy_eV_per_atom": -0.38, "band_gap_eV": 0.0, "magnetic_order": "none"}, "measured": ["Measured at an unlisted temperature: a = 6.429 Å and c = 6.611 Å (Brese et al., Acta Crystallographica C, 1985; COD 9013399). The relaxed volume is 3.5% larger. In the measured cell, the relaxed fractional coordinates put every atom within 0.01 Å of its measured place."], "notes_on_the_results": {"notes": ["Relaxed PdS: space group P4_2/m, 16 atoms in the primitive cell, 17.67 Å³ per atom, 6.51 g/cm³", "Neighbours: Pd1 has 4 S at 2.34 Å [PdS₄ square, angles 81 to 99°]. Pd2 has 4 S at 2.37 Å [PdS₄ square]. Pd3 has 4 S (2 at 2.36 and 2 at 2.38 Å) [PdS₄ square, angles 79 to 100°]. S has 4 Pd at 2.34 to 2.38 Å. The shortest Pd–Pd distance is 3.19 Å.", "Formation energy: −0.380 eV per atom, from fcc Pd (space group Fm-3m) and orthorhombic S₈ (space group Fddd).", "Magnetism: no moments. No lower state came from starting with parallel spins.", "Band gap (PBE): none, or under 0.05 eV, as the valence and conduction bands touch or nearly do. They are at most 0.03 eV apart, and the search goes no further. The density of states at the Fermi level, averaged over about 0.1 eV, is 0.02 per eV per atom."]}, "run_times": {"this_calculation": ["PBE single point, 5 runs (16 atoms): from 6 s (108 k-points, light settings) to 14 s (320 k-points) on 4 vCPUs (AMD EPYC), summing to 46 s.", "PBE relaxation (16 atoms, 128 k-points, 5 steps): 14 s on 16 vCPUs (Intel Xeon).", "PBE single point with band energies, 2 runs (16 atoms, 144 k-points): 9 s (bands at 125 k-points) and 23 s (bands at 393 k-points) on 16 vCPUs.", "PBE single point with band energies, 2 runs (16 atoms, 144 k-points): 8 s (bands at 6 k-points) and 9 s (bands at 12 k-points) on 4 vCPUs (AMD EPYC).", "Together these used 16 vCPU-minutes."]}}